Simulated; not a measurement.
{"formula": "AgAuIn4", "space_group": "P4/mmm", "property": "optical response and colour of a metal", "method": {"name": "r²SCAN", "program": "dft", "known_error": "In our tests on 21 metals, its reflectance near 633 nm missed the measured one by 4 percentage points in the median, but by 19 to 28 in copper, TiN and AuAl₂, and in an earlier test by 38 in VN."}, "notes": ["The spectrum is that of independent particles, without local fields or spin–orbit coupling. The free electrons' damping isn't calculated, but taken as 0.1 eV. The transitions between bands are smeared by 0.1 eV, and their lifetimes, which would smooth peaks and dips, are left out.", "A reflectance is a flat surface's at normal incidence, and the colour is that of its mirror reflection in daylight. They and ε are means over polarisations. The film is free-standing and has that mean ε, and the sunlight is AM1.5G. The sphere is far smaller than the wavelength, and a value for a range is a mean over photon energy.", "The lowest plasmon is taken as the first energy at which ε₁ rises through zero with an ε₂ under 2, or under 5 if that zero is sharp. The strongest peak of energy loss can lie far higher. Over 8 eV ε₁ often grazes zero, so the plasmon can be many eV wide, and another zero could have counted. Its energy hasn't been tested against measurement."], "structure": {"cell": {"a": 4.67, "c": 6.569}, "sites": [["Ag", "1a", 0, 0, 0], ["Au", "1d", 0.5, 0.5, 0.5], ["In", "4i", 0, 0.5, 0.2506]], "relaxed_in": "r²SCAN", "starting_structure": "a calculated one from the Alexandria database"}, "values": {"unscreened_plasma_energy_of_free_electrons_eV": 7.5, "least_unscreened_plasma_energy_over_polarisations_eV": 7.42, "polarisation_of_plasmon_and_onset": "none, as they are those of the mean ε", "lowest_plasmon_eV": 9.93, "interband_onset_eV": null, "reflectance_percent": {"450 nm": 83, "550 nm": 82, "633 nm": 76, "650 nm": 74}, "permittivity_at_633_nm": {"ε1": -26, "ε2": 39}, "interband_ε2": {"0.5 eV": 51, "0.75 eV": 35, "1 eV": 30, "1.25 eV": 23, "1.5 eV": 22, "2 eV": 35, "3 eV": 5.5, "5 eV": 2.6}, "plasmonic_quality_−ε1/ε2_at_633_nm": 0.66, "colour_CIELAB": {"L*": 92, "a*": -2, "b*": -1, "C*": 3}, "sunlight_absorbed_by_an_opaque_piece_percent": 21, "daylight_through_a_10_nm_film_percent": 13, "width_of_hyperbolic_range_eV": 0.0, "absorption_of_a_small_sphere_in_water_um2_per_um3": {"400 to 700 nm": 7.4, "700 to 1350 nm": 3.6}, "mean_interband_ε2_from_800_to_2500_nm": 30}, "ground_state": {"method": "r²SCAN", "program": "dft", "energy_above_hull_meV_per_atom": 4, "magnetic_order": "none"}, "notes_on_the_results": {"notes": ["The free electrons' plasma energy is 7.50 eV (7.5 across c and 7.4 along c). With the transitions between bands, the lowest plasmon lies at 9.93 eV, where the mean ε₁ rises through zero and ε₂, with the free electrons' part, is 1.0.", "Up to 8 eV, the mean ε₂ of the transitions between bands has local peaks of 43 at 1.8 eV and 3.7 at 4.3 eV. It is already over 1 at 0.3 eV, the lowest energy that is looked at, so no onset is given. A clear window, in which it stays under 1 just above the plasmon, is looked for only where the plasmon lies under 5 eV.", "Between 0.5 and 5 eV, a small sphere of it in water absorbs with its most prominent peak at 1.56 eV, where its cross-section for each volume is 6.5 μm² per μm³ and ε is −8.1 + 25i for the polarisation that absorbs most. By 5 eV that cross-section has risen further, to 198. The sphere's plasmon needs ε₁ near −3.5 and a small ε₂."]}, "run_times": {"this_property": ["r²SCAN single point with independent-particle optics (6 atoms, 400 k-points, 100-point k-mesh for the optics, 89 bands, k·p interpolation between the k-points): 46 s on 4 vCPUs (AMD EPYC)."]}}